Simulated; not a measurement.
{"material": "bilayer Li₂WSe₄", "family": "van der Waals bilayers", "design": {"layer": "Li2WSe4"}, "joint": "bilayer Li₂WSe₄", "method": "Two layers in vacuum, at 0 K, with their atoms and lattice relaxed in r²SCAN+rVV10 (PAW, 500 eV, and 700 eV for the lattice). They are also pressed up to 1.2 Å closer and relaxed again, and the lower minimum is kept. Stiffnesses are those between the layers' centres of mass, with each plane of atoms free to move as a whole, and that for shear is the mean of two directions. The parted layers keep the joint's lattice. Where a crystal has two unlike gaps that alternate, only one is calculated. Band gaps are found on a k-mesh, where any spin–orbit shift is r²SCAN's, and any shift to HSE06 is interpolated from a mesh that may be coarser. Energies and forces have no spin–orbit coupling or dipole correction. No other stacking, magnetic order or charge-density wave is sought.", "check_against_measurements": {"summary": "Against the shear modes of few-layer graphene, hBN and 18 stacks of chalcogenides, measured by Raman scattering or pump and probe, the mean shear stiffness was 38% off in a change between two of them, and it met the check's bar only without Bi₂Te₃ (Zhao et al., 2014), which had been set aside beforehand. It was too low in every case, and by 26 to 62% in the tellurides, among them MnBi₂Te₄ (Bartram et al., 2022), the only magnet or ternary, and one crystal's softer direction was threefold off (Froehlicher et al., 2017). Against breathing modes the normal stiffness was too low in 17 of 20 crystals, and most of its error is from Bi₂Te₃ and MnBi₂Te₄, whose measurements others contradict. The gap was 0.15 Å wider on average than 26 bulk crystals' (Crystallography Open Database), or 0.08 Å without the four whose outermost atoms are pnictogens. The work of separation missed its bar, and at 0.19 J/m² off in a change did no better than predicting none.", "properties": {"shear stiffness": {"bar": "met", "least_change_taken_as_resolved": "40%"}, "normal stiffness": {"bar": "missed, with an error in a change of 76% on all 20 crystals, against a bar of 28%, and 104% for predicting no change", "least_change_taken_as_resolved": "80%"}, "gap between the layers": {"bar": "missed, with an error in a change of 0.33 Å, against a bar of 0.15, and 0.64 for predicting no change", "least_change_taken_as_resolved": "0.35 Å"}}, "failed": {"work of separation": "an error in a change of 0.19 J/m², against a bar of 0.10 and 0.19 for predicting no change"}}, "start": "The layers began as they lie in a library's structure of the crystal, which a learned potential had relaxed. The library doesn't list that structure as measured. Their gap began at 2.76 Å. Once relaxed, they were pressed 1.2 Å closer and relaxed again, which led to the same energy, within 0.002 J/m².", "spins": "The calculation has no spin polarisation.", "k_mesh": [9, 9], "values": {"normal_stiffness_GPa_per_nm": 30.2, "breathing_mode_per_cm": 27.6, "breathing_mode_share_of_rigid_motion": 1.0, "shear_stiffness_GPa_per_nm": 20.2, "shear_modes_per_cm": [22.5, 22.5], "gap_between_outermost_nuclei_angstrom": 2.345, "nearest_atoms": "Se–Se", "nearest_distance_angstrom": 3.9, "work_of_separation_J_per_m2": 0.208, "rigid_pull_angstrom_and_J_per_m2": [[-0.351, 0.0237], [-0.171, 0.005], [0.009, 0.0], [0.189, 0.0048], [0.369, 0.0162], [0.549, 0.0314], [0.729, 0.0485], [0.909, 0.0661], [1.089, 0.0831]], "one_layer_as_it_lies_in_the_joint": {"method": "HSE06 plus r²SCAN's spin–orbit shift", "band_gap_eV": 2.56}, "bilayer": {"method": "HSE06 plus r²SCAN's spin–orbit shift", "band_gap_eV": 2.32}}, "structure_before_relaxing": {"lattice_angstrom": [[6.3124, 0.0, 0.0], [0.0, 6.3124, 0.0], [0.0, 0.0, 22.68]], "symbols": ["Li", "Se", "Se", "W", "Se", "Se", "Li", "Li", "Se", "Se", "W", "Se", "Se", "Li"], "positions_angstrom": [[3.156, 0.0, 8.619], [1.358, 1.358, 7.276], [4.954, 1.358, 9.961], [0.0, 0.0, 8.619], [1.358, 4.954, 9.961], [4.954, 4.954, 7.276], [0.0, 3.156, 8.619], [0.0, 3.156, 14.061], [4.514, 4.514, 12.719], [1.798, 4.514, 15.404], [3.156, 3.156, 14.061], [4.514, 1.798, 15.404], [1.798, 1.798, 12.719], [3.156, 0.0, 14.061]], "layer": [0, 0, 0, 0, 0, 0, 0, 1, 1, 1, 1, 1, 1, 1]}, "structure": {"lattice_angstrom": [[6.1695, 0.0, 0.0], [0.0, 6.1695, 0.0], [0.0, 0.0, 22.68]], "symbols": ["Li", "Se", "Se", "W", "Se", "Se", "Li", "Li", "Se", "Se", "W", "Se", "Se", "Li"], "positions_angstrom": [[3.085, 0.0, 8.831], [1.348, 1.348, 7.487], [4.829, 1.341, 10.163], [0.0, 0.0, 8.815], [1.341, 4.829, 10.163], [4.821, 4.821, 7.487], [0.0, 3.085, 8.831], [0.0, 3.085, 13.84], [4.426, 4.426, 12.508], [1.737, 4.433, 15.184], [3.085, 3.085, 13.856], [4.433, 1.737, 15.184], [1.744, 1.744, 12.508], [3.085, 0.0, 13.84]], "layer": [0, 0, 0, 0, 0, 0, 0, 1, 1, 1, 1, 1, 1, 1]}, "run_times": ["r²SCAN+rVV10 relaxation of the lattice in the DFT code, 2 runs (14 atoms): 86 to 177 s each on 16 vCPUs (AMD EPYC, Intel Xeon).", "r²SCAN+rVV10 relaxation, 3 runs (7 to 14 atoms): 13 to 64 s each on 16 vCPUs (AMD EPYC, Intel Xeon).", "r²SCAN+rVV10 single points, 7 runs (14 atoms): 62 to 468 s each on 16 vCPUs (AMD EPYC, Intel Xeon).", "r²SCAN+rVV10 band edges, 4 runs (7 to 14 atoms): 8 to 16 s each on 16 vCPUs (AMD EPYC).", "r²SCAN spin–orbit band edges (7 atoms): 82 s on 16 vCPUs (AMD EPYC).", "HSE06 band edges, 2 runs (7 to 14 atoms): 50 to 61 s each on 16 vCPUs (AMD EPYC).", "r²SCAN spin–orbit band edges (14 atoms): 67 s on 60 vCPUs (Intel Xeon)."]}